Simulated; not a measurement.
{"subject": "Diffusion of Cl in place of Ni, with one Ni vacancy, along the coincidence interface of NiAl(110) with Ta-terminated WC-type TaN(0001)", "series": ["Vacancies, alone or with a guest, diffusing along the coincidence interface of NiAl(110) with Ta-terminated WC-type TaN(0001), in which the moving element changes", "Diffusion of Cl in place of Ni, with one Ni vacancy, along interfaces of NiAl (CsCl type), in which the liner or cap changes"], "method": "Plane-wave PAW r²SCAN, at a cutoff of 510 eV, with no spin–orbit coupling, zero-point energy, tunnelling or entropy. The periodic cell has 296 sites and one defect, 11.8 Å from its images. Its size is fixed, as are the atoms at its second interface, 12.5 Å away through the NiAl and 11.0 Å on the other side. The perfect crystal's cell has 128 sites, and meshes that are about as dense. A learned potential proposed the defect's forms and the hops between them, some of several atoms at once, from 4.5 Å into the NiAl, where heights are negative, to 1.0 Å beyond the interface. The guest wasn't tried on the sites of the TaN or inside that, where it may lie lower. An optimiser of ours then relaxed on r²SCAN's forces the forms that might be lowest, and the forms and saddles of the lowest routes, aiming at 0.03 eV/Å, on 3 k-points and with a Gaussian smearing of 0.25 eV. Those runs had no spin. It passed by those of the host's hops that the potential, corrected by the case's DFT results, put about 0.3 eV or more under their route's top. For some lesser hop it found only a path that stays under the route's top, and no saddle. Hops in which atoms pass from site to site in a ring round the cell, or that take an antisite about half its width from the rest of the defect, were left out. Each relaxed hop was traced from end to end, in steps that move no atom by more than about 1 Å, so a short one may have no points but its ends and its top. No frequencies were calculated. Each energy is a single point on 17 k-points, with a search for lower electronic states, extrapolated from a smearing of 0.15 eV. There the program solves a few k-points and interpolates to the rest, and the search's trials take a coarser mesh. The other methods are such single points on r²SCAN's deciding structures, on 17 k-points, scaled to their own volume of NiAl: PBEsol (480 eV, lengths × 0.9993) and RPBE (480 eV, lengths × 1.0186). Lengths, charges and moments are r²SCAN's. A route is a chain of hops that carries Cl on without end, at least partly along the named direction, and its migration barrier is its highest point over that defect's lowest form. A guest and its vacancy or extra atom travel together, within about half the cell's width, so routes on which they part are left out. Of the host's atoms only Ni was sent from site to site, so forms and routes with antisites weren't sought, though any that turned up count. They could raise or lower the barrier. Each migration barrier counts from the lowest state in its own cell, so where the interface binds the mover it can have a higher one than the crystal and still carry more.", "known_errors": "In random cases without a gap, a second search, twice as hard and on another potential, changed the easiest direction's value by 0.03 eV on average (2% of the mean value), and by over 0.1 eV in 4 of 32, and the other direction's by 0.02 eV on average (1% of the mean value), and by over 0.1 eV in 3 of 32. In tests, mostly of metals' grain boundaries, a new search in a cell of about twice the area changed the easiest direction's value by 0.15 eV on average (8% of the mean value), and by over 0.1 eV in 7 of 12, and the other direction's by 0.13 eV on average (6% of the mean value), and by over 0.1 eV in 3 of 11. One ordered boundary or interface at 0 K isn't a real one, which is more disordered and has many routes. ", "lab_check": "This sort missed its lab check, of activation energies along wires' interfaces. Differences between liners or caps were off by 0.39 eV, or 128% of their measured size. Real liners and caps are often amorphous, and ours are crystals.", "clean_interface": {"method": "r²SCAN", "surface_cells_of_wire_and_partner": [13, 20], "angle_between_their_shortest_lattice_vectors_deg": 16.1, "wire_strain_percent": 0, "partner_principal_strains_percent": [1.5, -0.6], "wire_thickness_A": 12.5, "partner_thickness_A": 11.0, "wire_atoms_in_a_full_layer": 26, "wire_atoms_added_at_the_interface": 0, "wires_outer_layers": [{"atoms": 26, "spacing_from_the_partners_first_layer_A": 2.31}], "pairs_across_the_interface": {"Al-N": {"shortest_A": 3.79}, "Al-Ta": {"shortest_A": 2.63, "within_3.49_A": {"pairs_per_nm2": 24.5, "mean_A": 2.92}}, "Ni-N": {"shortest_A": 3.62}, "Ni-Ta": {"shortest_A": 2.47, "within_3.53_A": {"pairs_per_nm2": 26.5, "mean_A": 2.9}}}, "work_of_separation_J_m2": 4.13, "work_of_parting_one_layer_within_the_wire_J_m2": 3.11, "found_by": "learned potentials' searches over translations and the number of the wire's formula units, with the lowest forms relaxed in r²SCAN. The orientation and termination were chosen, and the interface was kept sharp."}, "doubts": ["Some of these results are doubtful; see the notes after them."], "in_the_perfect_crystal": [{"defect": "Cl in place of Ni, with one Ni vacancy", "searched": {"PET-MAD": {"starts": 20, "forms": 4, "paths": 14}, "r²SCAN": {"forms": 2, "paths": 1}}, "forms": [{"form": "A", "Cl": {"neighbours_A": {"Al": [2.33, 2.33, 2.34, 2.34]}, "next_atom_beyond_those_A": 3.0, "Voronoi_volume_A3": 14.9, "from_the_nearest_Ni_site_A": 0.77, "Bader_charge_e": -1.24}, "emptiest_Ni_site_before_it_was_emptied": {"neighbours_A": {"Al": [2.48, 2.48, 2.48, 2.48, 2.48, 2.48, 2.48, 2.48], "Ni": [2.86, 2.86, 2.86, 2.86, 2.86, 2.86]}, "next_atom_beyond_those_A": 4.05, "Voronoi_volume_A3": 11.7}, "nearest_atom_to_that_site_now_A": 2.09, "Cl_to_that_A": 2.09, "over_the_lowest_form_eV": {"r²SCAN": 0.0}}, {"form": "B", "Cl": {"neighbours_A": {"Al": [2.41, 2.44, 2.58, 2.58, 2.61, 2.61, 2.78, 2.81], "Ni": [2.82, 2.83, 2.95, 3.0, 3.14, 3.15]}, "next_atom_beyond_those_A": 3.77, "Voronoi_volume_A3": 13.3, "from_the_nearest_Ni_site_A": 0.26, "Bader_charge_e": -1.2}, "emptiest_Ni_site_before_it_was_emptied": {"neighbours_A": {"Al": [2.48, 2.48, 2.48, 2.48, 2.48, 2.48, 2.48, 2.48], "Ni": [2.86, 2.86, 2.86, 2.86, 2.86, 2.86]}, "next_atom_beyond_those_A": 4.05, "Voronoi_volume_A3": 11.7}, "nearest_atom_to_that_site_now_A": 2.33, "Cl_to_that_A": 4.31, "over_the_lowest_form_eV": {"r²SCAN": 0.52}}], "main_hops": [{"hop": 1, "between_forms": ["A", "B"], "atoms_that_move_A": [["Ni", 2.96], ["Cl", 0.97]], "Cl_at_the_top": {"neighbours_A": {"Al": [2.29, 2.31]}, "next_atom_beyond_those_A": 2.54, "Voronoi_volume_A3": 13.9}, "top_over_its_two_ends_eV": {"r²SCAN": [3.03, 2.51]}, "top_over_the_lowest_form_eV": {"r²SCAN": 3.03}}], "lowest_route_in_any_direction": {"hops_in_a_repeat": 5, "repeat_A": 2.86, "highest_hop": 1, "migration_barrier_eV": {"r²SCAN": 3.03, "PBEsol": 2.79, "RPBE": 2.58}}}], "at_the_interface": [{"defect": "Cl in place of Ni, with one Ni vacancy", "searched": {"PET-MAD": {"starts": 292, "forms": 325, "paths": 517}, "r²SCAN": {"forms": 58, "paths": 37, "further_tops_looked_at": 17}}, "forms": [{"form": "A", "Cl": {"height_A": -0.51, "neighbours_A": {"Al": [2.29], "Ta": [2.36, 2.41, 2.55]}, "next_atom_beyond_those_A": 2.85, "Voronoi_volume_A3": 16.7, "from_the_nearest_Ni_site_A": 1.34}, "emptiest_Ni_site_before_it_was_emptied": {"height_A": -1.28, "neighbours_A": {"Al": [2.36, 2.4, 2.44, 2.45, 2.51, 2.64], "Ta": [2.48], "Ni": [2.71, 2.76, 2.84]}, "next_atom_beyond_those_A": 3.03, "Voronoi_volume_A3": 12.7}, "nearest_atom_to_that_site_now_A": 1.95, "Cl_to_that_A": 1.95, "over_the_lowest_form_eV": {"r²SCAN": 0.0}}, {"form": "B", "Cl": {"height_A": -0.42, "neighbours_A": {"Ta": [2.31, 2.4, 2.45], "Al": [2.63, 2.71, 2.81]}, "next_atom_beyond_those_A": 3.04, "Voronoi_volume_A3": 15.2, "from_the_nearest_Ni_site_A": 0.76}, "emptiest_Ni_site_before_it_was_emptied": {"height_A": -3.2, "neighbours_A": {"Al": [2.46, 2.46, 2.47, 2.47, 2.48, 2.48, 2.49, 2.5], "Ni": [2.76, 2.84, 2.9, 2.93, 3.0, 3.02]}, "next_atom_beyond_those_A": 3.91, "Voronoi_volume_A3": 11.8}, "nearest_atom_to_that_site_now_A": 2.07, "Cl_to_that_A": 4.31, "over_the_lowest_form_eV": {"r²SCAN": 0.86}}, {"form": "C", "Cl": {"height_A": -0.5, "neighbours_A": {"Ta": [2.33, 2.43, 2.51], "Al": [2.54, 2.72, 2.81]}, "next_atom_beyond_those_A": 3.05, "Voronoi_volume_A3": 15.5, "from_the_nearest_Ni_site_A": 0.68}, "emptiest_Ni_site_before_it_was_emptied": {"height_A": -3.12, "neighbours_A": {"Al": [2.44, 2.46, 2.5, 2.52, 2.52, 2.52, 2.53, 2.54], "Ni": [2.72, 2.74, 2.86, 2.87, 2.94, 3.0]}, "next_atom_beyond_those_A": 3.96, "Voronoi_volume_A3": 11.9}, "nearest_atom_to_that_site_now_A": 2.27, "Cl_to_that_A": 3.14, "over_the_lowest_form_eV": {"r²SCAN": 1.45}}, {"form": "D", "Cl": {"height_A": -1.4, "neighbours_A": {"Al": [2.23, 2.3, 2.49, 2.64], "Ta": [2.59]}, "next_atom_beyond_those_A": 2.9, "Voronoi_volume_A3": 16.1, "from_the_nearest_Ni_site_A": 0.96}, "emptiest_Ni_site_before_it_was_emptied": {"height_A": -3.2, "neighbours_A": {"Al": [2.46, 2.46, 2.47, 2.47, 2.48, 2.48, 2.48, 2.49], "Ni": [2.74, 2.85, 2.93, 2.94, 3.02, 3.03]}, "next_atom_beyond_those_A": 3.94, "Voronoi_volume_A3": 11.8}, "nearest_atom_to_that_site_now_A": 2.18, "Cl_to_that_A": 2.18, "over_the_lowest_form_eV": {"r²SCAN": 1.96}}, {"form": "E", "Cl": {"height_A": -2.16, "neighbours_A": {"Ni": [2.19], "Al": [2.2, 2.21]}, "next_atom_beyond_those_A": 2.52, "Voronoi_volume_A3": 15.3, "from_the_nearest_Ni_site_A": 1.43}, "emptiest_Ni_site_before_it_was_emptied": {"height_A": -1.08, "neighbours_A": {"Al": [2.42, 2.45, 2.46, 2.48, 2.6, 2.66], "Ta": [2.54, 2.9, 3.12], "Ni": [2.74, 2.81, 2.99]}, "next_atom_beyond_those_A": 3.48, "Voronoi_volume_A3": 13.1}, "nearest_atom_to_that_site_now_A": 1.94, "Cl_to_that_A": 2.63, "over_the_lowest_form_eV": {"r²SCAN": 2.86}}], "main_hops": [{"hop": 1, "between_forms": ["E", "D"], "atoms_that_move_A": [["Ni", 3.24], ["Cl", 1.06]], "Cl_at_the_top": {"height_A": -2.67, "neighbours_A": {"Ni": [2.25], "Al": [2.28, 2.29, 2.39, 2.59]}, "next_atom_beyond_those_A": 2.91, "Voronoi_volume_A3": 13.9}, "top_over_its_two_ends_eV": {"r²SCAN": [1.01, 1.9]}, "top_over_the_lowest_form_eV": {"r²SCAN": 3.86}}, {"hop": 2, "between_forms": ["B", "C"], "atoms_that_move_A": [["Ni", 3.01]], "Ni_at_the_top": {"height_A": -3.43, "neighbours_A": {"Al": [2.17, 2.18, 2.25, 2.29]}, "next_atom_beyond_those_A": 2.79, "Voronoi_volume_A3": 14.9}, "top_over_its_two_ends_eV": {"r²SCAN": [3.2, 2.62]}, "top_over_the_lowest_form_eV": {"r²SCAN": 4.07}}, {"hop": 3, "between_forms": ["one that isn't listed", "one that isn't listed"], "atoms_that_move_A": [["Ni", 2.98]], "Ni_at_the_top": {"height_A": -2.06, "neighbours_A": {"Al": [2.21, 2.23, 2.27, 2.49], "Ni": [2.73]}, "next_atom_beyond_those_A": 2.8, "Voronoi_volume_A3": 15.5}, "top_over_the_lowest_form_eV": {"r²SCAN": 4.07}}], "lowest_route_along_[001]": {"hops_in_a_repeat": 33, "repeat_A": {"[001]": 8.59, "[1-10]": 8.1}, "highest_hop": 3, "migration_barrier_eV": {"r²SCAN": 4.07, "PBEsol": 3.78, "RPBE": 3.5}}, "lowest_route_along_[1-10]": {"hops_in_a_repeat": 33, "repeat_A": {"[001]": 8.59, "[1-10]": 8.1}, "highest_hop": 3, "migration_barrier_eV": {"r²SCAN": 4.07, "PBEsol": 3.78, "RPBE": 3.5}}}], "result": {"in the perfect crystal": {"migration_barrier_eV": {"r²SCAN": 3.03, "PBEsol": 2.79, "RPBE": 2.58}}, "along [001]": {"migration_barrier_eV": {"r²SCAN": 4.07, "PBEsol": 3.78, "RPBE": 3.5}}, "along [1-10]": {"migration_barrier_eV": {"r²SCAN": 4.07, "PBEsol": 3.78, "RPBE": 3.5}}, "segregation_energy_eV_negative_if_bound": {"r²SCAN": -1.98, "PBEsol": -1.85, "RPBE": -1.66}, "easiest_top_over_the_lowest_state_in_the_perfect_crystal_eV": {"r²SCAN": 2.09, "PBEsol": 1.93, "RPBE": 1.84}, "easiest_direction_less_the_perfect_crystal_eV": {"r²SCAN": 1.04, "PBEsol": 0.99, "RPBE": 0.92}, "agreement": "The methods agree on the sign. In r²SCAN, PBEsol and RPBE the migration barrier is higher along the interface. They span 0.12 eV, or 12% of the largest.", "with_the_segregation_energy_counted": {"about": "That difference plus the segregation energy is the change in the activation energy of the flux that this defect carries, while it's dilute and in equilibrium with the perfect crystal. A strongly bound one soon fills its sites, and then gains less. Another defect may carry more.", "easiest_direction_less_the_perfect_crystal_eV": {"r²SCAN": -0.93, "PBEsol": -0.86, "RPBE": -0.74}, "agreement": "The methods agree on the sign. In r²SCAN, PBEsol and RPBE that flux has a lower activation energy along the interface. They span 0.19 eV, or 20% of the largest."}, "log10_rates": {"about": "The common logarithm of (kT/h) exp(−E/kT), per second, with that migration barrier as E. The prefactor is assumed, and entropies and correlation are left out, so it may be off by a few powers of ten. It's for a defect that is already there.", "at_100_C": {"easiest direction": {"r²SCAN": -42.1, "PBEsol": -38.2, "RPBE": -34.4, "spread": 7.7}, "perfect crystal": {"r²SCAN": -28.0, "PBEsol": -24.8, "RPBE": -22.0, "spread": 6.0}}, "at_400_C": {"easiest direction": {"r²SCAN": -17.3, "PBEsol": -15.2, "RPBE": -13.1, "spread": 4.2}, "perfect crystal": {"r²SCAN": -9.5, "PBEsol": -7.7, "RPBE": -6.2, "spread": 3.3}}}}, "structures": {"of": "Cl in place of Ni, with one Ni vacancy, at the interface, relaxed in r²SCAN", "cell_A": [[-8.5906, 8.0993, 0.0], [-5.7271, -12.149, 0.0], [-0.0582, 0.4346, 23.472]], "interface_at_z_A": 11.74, "symbols": "Al Al Al Al Al Al Al Al Al Al Al Al Al N N N N N N N N N N N N N N N N N N N N Ta Ta Ta Ta Ta Ta Ta Ta Ta Ta Ta Ta Ta Ta Ta Ta Ta Ta Ta Ta Ni Ni Ni Ni Ni Ni Ni Ni Ni Ni Ni Ni Ni Al Al Al Al Al Al Al Al Al Al Al Al Al Al Al Al Al Al Al Al Al Al Al Al Al Al Al Al Al Al Al Al Al Al Al Al Al Al Al Al Al Al Al Al Al Al Al Al Al Al Al Al Al Al Al Al Al Al Al Al Al Al Al Al Al Ta Ta Ta Ta Ta Ta Ta Ta Ta Ta Ta Ta Ta Ta Ta Ta Ta Ta Ta Ta N N N N N N N N N N N N N N N N N N N N Ta Ta Ta Ta Ta Ta Ta Ta Ta Ta Ta Ta Ta Ta Ta Ta Ta Ta Ta Ta N N N N N N N N N N N N N N N N N N N N Ta Ta Ta Ta Ta Ta Ta Ta Ta Ta Ta Ta Ta Ta Ta Ta Ta Ta Ta Ta Ni Ni Ni Ni Ni Ni Ni Ni Ni Ni Ni Ni Ni Ni Ni Ni Ni Ni Ni Ni Ni Ni Ni Ni Ni Ni Ni Ni Ni Ni Ni Ni Ni Ni Ni Ni Ni Ni Ni Ni Ni Ni Ni Ni Ni Ni Ni Ni Ni Ni Ni Ni Ni Ni Ni Ni Ni Ni Ni Ni Ni Ni Ni Cl", "lowest_form_A": [[3.98, 1.94, 0.38], [3.86, 6.14, 0.37], [6.63, -1.96, 0.76], [6.76, 2.29, 0.41], [6.88, 6.43, 0.41], [6.65, 10.15, 0.38], [9.5, -2.37, 0.36], [9.32, 2.02, 0.49], [9.72, 6.19, 0.52], [3.87, -1.6, 0.38], [12.14, 1.88, 0.44], [12.32, 5.94, 0.4], [9.38, -5.87, 0.36], [4.22, 6.55, 20.05], [7.08, 7.33, 20.07], [3.52, 3.7, 20.08], [6.37, 4.5, 20.1], [9.24, 5.31, 20.11], [2.79, 0.86, 20.07], [5.66, 1.66, 20.1], [8.54, 2.48, 20.09], [11.43, 3.31, 20.09], [7.81, 10.17, 20.08], [4.94, -1.16, 20.11], [7.82, -0.34, 20.09], [10.7, 0.48, 20.05], [4.97, 9.37, 20.08], [9.96, 8.14, 20.08], [7.13, -3.19, 20.1], [9.97, -2.36, 20.05], [12.12, 6.14, 20.08], [9.26, -5.2, 20.05], [5.68, 12.22, 20.07], [3.76, 8.17, 21.52], [6.63, 8.91, 21.55], [3.02, 5.34, 21.52], [5.82, 6.12, 21.52], [8.69, 6.94, 21.54], [2.3, 2.49, 21.53], [5.16, 3.28, 21.54], [8.04, 4.05, 21.6], [10.93, 4.97, 21.6], [1.61, -0.35, 21.52], [4.39, 0.44, 21.56], [7.35, 1.25, 21.55], [10.27, 2.1, 21.53], [13.14, 2.91, 21.53], [3.75, -2.44, 21.5], [6.64, -1.56, 21.6], [9.51, -0.69, 21.48], [5.93, -4.38, 21.54], [8.85, -3.58, 21.54], [8.06, -6.39, 21.52], [2.24, 0.24, 0.31], [2.59, 3.9, 0.33], [5.13, -3.79, 0.32], [5.72, 0.19, 0.23], [5.4, 4.26, 0.3], [5.15, 8.22, 0.25], [7.6, -4.04, 0.21], [8.22, -0.26, 0.26], [8.16, 4.39, 0.48], [8.35, 8.36, 0.34], [10.76, -0.13, 0.26], [10.86, 3.87, 0.51], [13.75, 3.96, 0.28], [3.87, 4.13, 2.37], [12.34, 0.03, 2.37], [6.72, 0.11, 2.47], [6.71, 4.2, 2.45], [6.71, 8.25, 2.38], [0.9, 0.08, 2.35], [9.5, 0.03, 2.42], [9.51, 4.14, 2.52], [9.55, 8.23, 2.45], [3.86, 0.15, 2.4], [12.35, 4.06, 2.42], [6.6, -4.0, 2.47], [9.48, -4.05, 2.38], [3.8, 6.19, 4.39], [12.39, 2.12, 4.45], [6.66, 2.14, 4.53], [6.67, 6.2, 4.47], [6.67, 10.24, 4.4], [0.92, 2.14, 4.38], [9.49, 2.14, 4.54], [9.53, 6.19, 4.53], [3.76, -1.89, 4.51], [3.82, 2.14, 4.4], [6.65, -5.97, 4.47], [6.64, -1.91, 4.51], [9.55, -1.92, 4.46], [3.82, 8.25, 6.43], [12.41, 4.21, 6.46], [6.63, 4.18, 6.54], [6.69, 8.22, 6.43], [0.92, 0.16, 6.38], [9.53, -3.87, 6.39], [9.54, 4.19, 6.56], [9.5, 8.24, 6.55], [3.76, 0.14, 6.48], [3.78, 4.2, 6.42], [6.64, -3.87, 6.5], [6.62, 0.16, 6.55], [9.49, 0.19, 6.47], [12.49, 2.24, 8.49], [6.74, -5.82, 8.56], [6.61, 6.13, 8.53], [6.65, 10.18, 8.52], [0.92, 2.24, 8.38], [9.52, -1.7, 8.44], [9.58, 6.2, 8.58], [3.71, -1.91, 8.6], [3.68, 2.15, 8.52], [3.74, 6.22, 8.46], [6.63, -1.77, 8.57], [6.57, 2.18, 8.58], [9.57, 2.25, 8.54], [12.48, 4.37, 10.52], [6.76, -3.58, 10.54], [6.67, 7.78, 10.6], [0.72, -0.12, 10.43], [9.69, -3.43, 10.3], [9.54, 0.54, 10.58], [9.57, 8.22, 10.59], [3.39, 0.17, 10.54], [3.69, 4.02, 10.51], [3.82, 8.29, 10.18], [6.54, 0.1, 10.58], [6.47, 4.34, 10.58], [9.67, 3.99, 10.57], [3.77, 8.15, 12.83], [6.65, 9.01, 12.96], [3.07, 5.33, 12.86], [5.99, 6.13, 12.88], [8.76, 6.96, 12.91], [2.45, 2.43, 12.87], [5.23, 3.31, 12.89], [8.04, 4.11, 12.9], [10.89, 4.9, 12.88], [1.69, -0.37, 12.91], [4.57, 0.45, 12.91], [7.37, 1.26, 12.9], [10.14, 2.06, 12.88], [13.07, 2.86, 12.87], [3.77, -2.37, 12.92], [6.64, -1.63, 12.87], [9.5, -0.82, 12.91], [5.82, -4.42, 12.91], [8.72, -3.63, 12.88], [8.0, -6.52, 12.9], [4.27, 6.52, 14.31], [7.12, 7.35, 14.38], [3.54, 3.68, 14.33], [6.41, 4.5, 14.37], [9.25, 5.31, 14.35], [2.86, 0.85, 14.35], [5.7, 1.68, 14.36], [8.53, 2.48, 14.36], [11.39, 3.27, 14.33], [7.85, 10.18, 14.39], [4.99, -1.18, 14.36], [7.83, -0.38, 14.34], [10.68, 0.45, 14.32], [4.96, 9.37, 14.34], [9.96, 8.15, 14.38], [7.1, -3.21, 14.34], [9.97, -2.41, 14.33], [12.1, 6.1, 14.34], [9.27, -5.24, 14.33], [5.68, 12.19, 14.34], [3.77, 8.15, 15.74], [6.63, 8.96, 15.79], [3.05, 5.31, 15.75], [5.92, 6.13, 15.77], [8.78, 6.93, 15.79], [2.34, 2.48, 15.76], [5.21, 3.29, 15.78], [8.06, 4.1, 15.78], [10.92, 4.9, 15.78], [1.62, -0.35, 15.78], [4.5, 0.46, 15.78], [7.35, 1.26, 15.78], [10.21, 2.07, 15.76], [13.07, 2.88, 15.76], [3.78, -2.38, 15.8], [6.64, -1.58, 15.78], [9.5, -0.77, 15.76], [5.92, -4.41, 15.78], [8.78, -3.61, 15.76], [8.06, -6.44, 15.77], [4.24, 6.53, 17.2], [7.1, 7.34, 17.23], [3.53, 3.69, 17.2], [6.39, 4.5, 17.22], [9.26, 5.31, 17.23], [2.82, 0.86, 17.21], [5.68, 1.67, 17.22], [8.54, 2.48, 17.22], [11.4, 3.29, 17.21], [7.82, 10.18, 17.22], [4.97, -1.17, 17.23], [7.82, -0.36, 17.22], [10.69, 0.46, 17.2], [4.95, 9.37, 17.21], [9.97, 8.14, 17.23], [7.11, -3.19, 17.22], [9.97, -2.39, 17.2], [12.12, 6.12, 17.22], [9.26, -5.22, 17.2], [5.68, 12.2, 17.21], [3.76, 8.16, 18.64], [6.62, 8.96, 18.66], [3.05, 5.32, 18.64], [5.91, 6.12, 18.66], [8.77, 6.93, 18.67], [2.33, 2.49, 18.65], [5.19, 3.29, 18.66], [8.06, 4.1, 18.68], [10.92, 4.92, 18.68], [1.62, -0.35, 18.65], [4.48, 0.45, 18.67], [7.34, 1.27, 18.67], [10.21, 2.09, 18.66], [13.07, 2.9, 18.65], [3.76, -2.38, 18.66], [6.63, -1.57, 18.68], [9.49, -0.75, 18.64], [5.91, -4.4, 18.66], [8.78, -3.58, 18.65], [8.06, -6.42, 18.65], [2.38, 2.1, 2.34], [10.92, -2.03, 2.35], [5.17, -1.91, 2.57], [5.34, 2.15, 2.43], [5.29, 6.19, 2.37], [5.19, 10.18, 2.38], [8.14, -2.0, 2.54], [8.09, 2.14, 2.55], [8.16, 6.21, 2.49], [2.42, -1.87, 2.38], [10.85, 2.07, 2.51], [10.97, 6.13, 2.52], [8.0, -6.04, 2.4], [2.38, 4.15, 4.36], [10.94, 0.13, 4.43], [5.23, 0.11, 4.48], [5.25, 4.18, 4.45], [5.24, 8.21, 4.36], [13.81, 4.14, 4.4], [8.08, 0.08, 4.5], [8.08, 4.18, 4.54], [8.11, 8.2, 4.44], [2.36, 0.15, 4.38], [10.95, 4.14, 4.51], [5.2, -3.92, 4.51], [8.07, -3.93, 4.45], [10.96, -1.85, 6.45], [10.99, 2.18, 6.5], [5.17, 2.16, 6.51], [5.22, 6.23, 6.46], [5.27, 10.28, 6.47], [8.08, -5.88, 6.42], [8.05, 2.2, 6.58], [8.09, 6.18, 6.55], [2.34, -1.86, 6.51], [2.36, 2.17, 6.38], [10.98, 6.23, 6.52], [5.18, -1.87, 6.58], [8.07, -1.85, 6.5], [10.94, 0.25, 8.39], [11.08, 4.26, 8.54], [5.1, 4.16, 8.52], [5.31, 8.19, 8.39], [13.86, 4.31, 8.42], [8.14, -3.75, 8.43], [8.07, 4.18, 8.61], [8.06, 8.14, 8.59], [2.22, 0.15, 8.45], [2.34, 4.2, 8.39], [5.26, -3.88, 8.56], [5.07, 0.17, 8.58], [8.08, 0.27, 8.59], [11.43, 2.28, 10.72], [11.09, 6.32, 10.65], [4.71, 6.17, 10.73], [5.39, 9.87, 10.75], [8.28, -1.62, 10.61], [8.31, 5.97, 10.62], [7.93, 10.07, 10.71], [10.88, -1.49, 10.62], [4.95, -1.72, 10.73], [5.13, 2.04, 10.64], [7.88, 2.34, 10.65], [9.3, -5.48, 11.23]], "top_of_the_easiest_route_A": [[3.98, 1.94, 0.38], [3.86, 6.14, 0.37], [6.63, -1.96, 0.76], [6.76, 2.29, 0.41], [6.88, 6.43, 0.41], [6.65, 10.15, 0.38], [9.5, -2.37, 0.36], [9.32, 2.02, 0.49], [9.72, 6.19, 0.52], [3.87, -1.6, 0.38], [12.14, 1.88, 0.44], [12.32, 5.94, 0.4], [9.38, -5.87, 0.36], [4.22, 6.55, 20.05], [7.08, 7.33, 20.07], [3.52, 3.7, 20.08], [6.37, 4.5, 20.1], [9.24, 5.31, 20.11], [2.79, 0.86, 20.07], [5.66, 1.66, 20.1], [8.54, 2.48, 20.09], [11.43, 3.31, 20.09], [7.81, 10.17, 20.08], [4.94, -1.16, 20.11], [7.82, -0.34, 20.09], [10.7, 0.48, 20.05], [4.97, 9.37, 20.08], [9.96, 8.14, 20.08], [7.13, -3.19, 20.1], [9.97, -2.36, 20.05], [12.12, 6.14, 20.08], [9.26, -5.2, 20.05], [5.68, 12.22, 20.07], [3.76, 8.17, 21.52], [6.63, 8.91, 21.55], [3.02, 5.34, 21.52], [5.82, 6.12, 21.52], [8.69, 6.94, 21.54], [2.3, 2.49, 21.53], [5.16, 3.28, 21.54], [8.04, 4.05, 21.6], [10.93, 4.97, 21.6], [1.61, -0.35, 21.52], [4.39, 0.44, 21.56], [7.35, 1.25, 21.55], [10.27, 2.1, 21.53], [13.14, 2.91, 21.53], [3.75, -2.44, 21.5], [6.64, -1.56, 21.6], [9.51, -0.69, 21.48], [5.93, -4.38, 21.54], [8.85, -3.58, 21.54], [8.06, -6.39, 21.52], [2.24, 0.24, 0.31], [2.59, 3.9, 0.33], [5.13, -3.79, 0.32], [5.72, 0.19, 0.23], [5.4, 4.26, 0.3], [5.15, 8.22, 0.25], [7.6, -4.04, 0.21], [8.22, -0.26, 0.26], [8.16, 4.39, 0.48], [8.35, 8.36, 0.34], [10.76, -0.13, 0.26], [10.86, 3.87, 0.51], [13.75, 3.96, 0.28], [3.88, 4.11, 2.37], [12.34, 0.02, 2.37], [6.73, 0.09, 2.46], [6.71, 4.19, 2.45], [6.71, 8.24, 2.37], [0.89, 0.08, 2.35], [9.51, 0.01, 2.41], [9.51, 4.12, 2.51], [9.55, 8.21, 2.45], [3.86, 0.14, 2.39], [12.35, 4.05, 2.42], [6.6, -4.01, 2.46], [9.49, -4.06, 2.38], [3.83, 6.16, 4.38], [12.38, 2.1, 4.46], [6.66, 2.11, 4.49], [6.68, 6.18, 4.46], [6.67, 10.22, 4.4], [0.92, 2.12, 4.37], [9.51, 2.1, 4.52], [9.53, 6.17, 4.53], [3.76, -1.91, 4.51], [3.83, 2.12, 4.39], [6.64, -5.99, 4.47], [6.63, -1.94, 4.49], [9.57, -1.96, 4.44], [3.81, 8.21, 6.43], [12.38, 4.15, 6.46], [6.65, 4.17, 6.53], [6.7, 8.2, 6.42], [0.91, 0.11, 6.39], [9.54, -3.94, 6.37], [9.54, 4.16, 6.56], [9.51, 8.22, 6.54], [3.76, 0.12, 6.43], [3.81, 4.15, 6.42], [6.63, -3.92, 6.48], [6.67, 0.12, 6.52], [9.47, 0.1, 6.5], [12.43, 2.17, 8.49], [6.69, -5.88, 8.51], [6.64, 6.11, 8.55], [6.63, 10.21, 8.52], [0.86, 2.16, 8.34], [9.6, -1.96, 8.35], [9.59, 6.18, 8.58], [3.72, -1.91, 8.57], [3.74, 2.14, 8.44], [3.78, 6.16, 8.46], [6.71, -1.78, 8.5], [6.64, 2.13, 8.54], [9.48, 2.09, 8.54], [12.5, 4.5, 10.55], [6.91, -3.62, 10.51], [6.64, 7.83, 10.58], [0.73, 0.2, 10.47], [9.7, -3.68, 10.44], [10.01, 0.71, 10.74], [9.47, 8.21, 10.56], [3.39, 0.23, 10.48], [3.71, 4.03, 10.52], [3.92, 8.28, 10.19], [6.54, 0.26, 10.46], [6.5, 4.26, 10.58], [9.68, 3.99, 10.58], [3.75, 8.17, 12.81], [6.65, 9.01, 12.95], [3.05, 5.35, 12.86], [5.99, 6.14, 12.87], [8.77, 6.93, 12.91], [2.36, 2.49, 12.77], [5.19, 3.33, 12.9], [8.04, 4.12, 12.9], [10.9, 4.9, 12.9], [1.69, -0.37, 12.89], [4.54, 0.45, 12.93], [7.36, 1.27, 12.88], [10.15, 2.11, 12.94], [13.09, 2.89, 12.9], [3.72, -2.44, 12.99], [6.71, -1.61, 12.95], [9.47, -0.8, 12.89], [5.87, -4.44, 12.92], [8.72, -3.64, 12.9], [8.07, -6.48, 12.86], [4.26, 6.53, 14.3], [7.12, 7.35, 14.38], [3.53, 3.7, 14.32], [6.4, 4.51, 14.36], [9.26, 5.32, 14.36], [2.85, 0.86, 14.33], [5.68, 1.69, 14.35], [8.51, 2.48, 14.37], [11.4, 3.29, 14.36], [7.84, 10.18, 14.39], [4.99, -1.17, 14.39], [7.82, -0.36, 14.37], [10.66, 0.46, 14.32], [4.96, 9.38, 14.34], [9.97, 8.14, 14.4], [7.1, -3.21, 14.38], [9.97, -2.38, 14.34], [12.12, 6.12, 14.35], [9.26, -5.23, 14.32], [5.69, 12.19, 14.35], [3.76, 8.15, 15.74], [6.63, 8.96, 15.79], [3.05, 5.32, 15.75], [5.91, 6.13, 15.77], [8.78, 6.93, 15.8], [2.34, 2.48, 15.74], [5.2, 3.3, 15.77], [8.06, 4.11, 15.79], [10.93, 4.91, 15.78], [1.63, -0.35, 15.77], [4.49, 0.46, 15.78], [7.34, 1.27, 15.78], [10.2, 2.08, 15.78], [13.07, 2.89, 15.77], [3.78, -2.38, 15.81], [6.63, -1.57, 15.8], [9.49, -0.76, 15.76], [5.92, -4.41, 15.79], [8.78, -3.6, 15.77], [8.07, -6.43, 15.76], [4.24, 6.54, 17.2], [7.1, 7.34, 17.23], [3.53, 3.7, 17.2], [6.39, 4.51, 17.22], [9.25, 5.31, 17.23], [2.82, 0.87, 17.21], [5.68, 1.68, 17.23], [8.53, 2.48, 17.23], [11.4, 3.3, 17.22], [7.82, 10.18, 17.23], [4.97, -1.16, 17.24], [7.82, -0.35, 17.23], [10.69, 0.46, 17.2], [4.96, 9.37, 17.21], [9.97, 8.14, 17.24], [7.11, -3.19, 17.23], [9.97, -2.38, 17.2], [12.12, 6.12, 17.22], [9.26, -5.21, 17.2], [5.68, 12.21, 17.21], [3.76, 8.16, 18.64], [6.62, 8.96, 18.66], [3.05, 5.32, 18.64], [5.9, 6.12, 18.66], [8.77, 6.93, 18.67], [2.33, 2.49, 18.64], [5.19, 3.29, 18.66], [8.06, 4.1, 18.68], [10.92, 4.92, 18.68], [1.62, -0.35, 18.65], [4.48, 0.46, 18.67], [7.34, 1.27, 18.67], [10.21, 2.09, 18.66], [13.07, 2.9, 18.66], [3.76, -2.38, 18.67], [6.63, -1.57, 18.69], [9.49, -0.75, 18.64], [5.91, -4.4, 18.67], [8.78, -3.58, 18.65], [8.06, -6.42, 18.65], [2.38, 2.09, 2.33], [10.94, -2.05, 2.34], [5.16, -1.93, 2.56], [5.35, 2.13, 2.42], [5.3, 6.19, 2.37], [5.18, 10.17, 2.38], [8.15, -2.01, 2.53], [8.09, 2.12, 2.53], [8.16, 6.2, 2.49], [2.42, -1.88, 2.37], [10.86, 2.05, 2.5], [10.97, 6.11, 2.51], [8.0, -6.04, 2.4], [2.41, 4.12, 4.36], [10.95, 0.1, 4.43], [5.24, 0.09, 4.45], [5.27, 4.14, 4.46], [5.24, 8.2, 4.37], [13.79, 4.12, 4.42], [8.1, 0.05, 4.5], [8.09, 4.15, 4.54], [8.11, 8.19, 4.43], [2.35, 0.13, 4.37], [10.94, 4.11, 4.5], [5.19, -3.94, 4.5], [8.06, -3.95, 4.43], [11.0, -1.9, 6.4], [10.93, 2.1, 6.53], [5.24, 2.11, 6.5], [5.24, 6.2, 6.45], [5.25, 10.22, 6.44], [8.06, -5.94, 6.4], [8.07, 2.18, 6.5], [8.11, 6.16, 6.56], [2.34, -1.89, 6.5], [2.36, 2.14, 6.37], [10.96, 6.22, 6.52], [5.2, -1.88, 6.59], [8.08, -1.94, 6.43], [10.92, 0.11, 8.42], [11.05, 4.18, 8.54], [5.16, 4.13, 8.52], [5.32, 8.18, 8.36], [13.81, 4.17, 8.41], [8.14, -3.89, 8.41], [8.11, 4.13, 8.62], [8.06, 8.16, 8.57], [2.25, 0.1, 8.42], [2.36, 4.14, 8.38], [5.28, -3.86, 8.6], [5.1, 0.18, 8.47], [8.49, -0.49, 9.68], [11.56, 2.42, 10.83], [11.1, 6.42, 10.66], [4.74, 6.15, 10.74], [5.39, 10.04, 10.72], [8.21, -5.57, 10.54], [8.27, 5.96, 10.61], [7.84, 10.15, 10.67], [2.16, 2.19, 10.26], [10.84, -1.57, 10.56], [5.1, 2.04, 10.62], [8.0, 2.26, 10.64], [5.03, -1.45, 11.33]]}, "notes_on_the_results": {"doubts": ["For Cl in place of Ni, with one Ni vacancy, at the interface: its route along [001] passes a form with an atom on another element's site, and such routes weren't sought systematically.", "For Cl in place of Ni, with one Ni vacancy, at the interface: its route along [1-10] passes a form with an atom on another element's site, and such routes weren't sought systematically.", "At the interface a lone Ni vacancy's lowest route passes through antisites in r²SCAN. Those weren't sought systematically beside the guest, so the guest's barrier may be too high, and its values don't compare with that vacancy's."]}, "run_times": ["search for forms and paths on the learned potential PET-MAD, 2 runs (295 atoms): 131 to 12,458 s each on 16 vCPUs (AMD EPYC 9755, Intel Xeon).", "r²SCAN relaxations of forms, paths and saddles in the DFT code, 39 runs (295 atoms): 16 to 694 s each on one H100.", "force constants on the learned potential PET-MAD, from which DFT's optimiser starts, 32 runs (295 atoms): 89 to 901 s each on 8 vCPUs (AMD EPYC, AMD EPYC 9755, Intel Xeon).", "search for forms and paths on the learned potential PET-MAD, 20 runs (127 to 295 atoms): 2 to 2,528 s each on 8 vCPUs (AMD EPYC, AMD EPYC 9755, Intel Xeon).", "r²SCAN single point, with a search for lower electronic states, in the DFT code, 11 runs (127 to 295 atoms): 35 to 110 s each on one H100.", "PBEsol stresses of the perfect crystal, for its lattice, in the DFT code (2 atoms): 5 s on 16 vCPUs (AMD EPYC).", "PBEsol single point, with a search for lower electronic states, in the DFT code, 5 runs (127 to 295 atoms): 21 to 45 s each on one H100.", "RPBE stresses of the perfect crystal, for its lattice, in the DFT code (2 atoms): 7 s on 16 vCPUs (AMD EPYC).", "RPBE single point, with a search for lower electronic states, in the DFT code, 5 runs (127 to 295 atoms): 21 to 51 s each on one H100.", "r²SCAN single point, with a search for lower electronic states, in the DFT code, 2 runs (128 to 296 atoms): 31 to 91 s each on one H200.", "PBEsol single point, with a search for lower electronic states, in the DFT code, 2 runs (128 to 296 atoms): 17 to 43 s each on one H200.", "RPBE single point, with a search for lower electronic states, in the DFT code, 2 runs (128 to 296 atoms): 22 to 45 s each on one H200.", "r²SCAN relaxations of forms, paths and saddles in the DFT code, 3 runs (127 atoms): 502 to 569 s each on 8 vCPUs (AMD EPYC 9755, Intel Xeon 6975P-C)."]}